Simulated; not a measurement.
{"formula": "HgSe", "space_group": "Pnma", "property": "lattice thermal conductivity", "of": {"temperature_K": 600}, "method": {"name": "the phonons' Boltzmann equation with three-phonon, four-phonon and isotope scattering, and wave-like tunnelling between branches, on forces from r²SCAN+rVV10", "program": "The DFT code, phono3py 4.13 and FourPhonon 1.3, with our own scripts for the force constants", "known_error": "In our tests near 300 K, some in PBEsol, crystals that were too anharmonic for this method or had imaginary modes came out at 0.3 to 4 times the measured value."}, "notes": ["Wavevectors q are in the reciprocal axes of the conventional cell.", "The values leave out spin–orbit coupling."], "caution": "Some of these results are doubtful; see the notes after them.", "structure": {"cell": {"a": 8.348, "b": 4.155, "c": 6.31}, "sites": [["Hg", "4c", 0.2137, 0.25, 0.0714], ["Se", "4c", 0.4147, 0.25, 0.7633]], "relaxed_in": "r²SCAN+rVV10", "starting_structure": "a calculated one from the Alexandria database"}, "values": {"conductivity_W_per_m_K": null}, "ground_state": {"method": "r²SCAN+rVV10", "program": "dft", "energy_above_hull_meV_per_atom": 46, "magnetic_order": "none"}, "notes_on_the_results": {"notes": ["The conductivity isn't settled, since in displacements as large as thermal motion's at 600 K the cubic forces are 36.4% of the harmonic ones, and we trust force constants of the lattice at rest only up to 30%. The fitted force constants give no imaginary phonon.", "Its phonons' widths are on average 25.2% of their frequencies, counting none as over 100%, where we trust this perturbation theory only up to 8%. Without four-phonon scattering, whose calculated rates are unsure once they are so high, the mean width would be 15.0%. Much of the heat would pass by tunnelling between modes, which this method overestimates in a crystal of weakly bound layers, chains or molecules. The solution itself came to 0.33 W/(m K), as a mean over directions. That and the figures below may be far off, and count as no values. In our tests, crystals that were too anharmonic mostly came out at 0.4 to 0.9 times their measured conductivities, but CuI at 4 times. The force constants were fitted to the forces in 140 randomly displaced supercells, with Born charges found by perturbation theory with r²SCAN.", "By direction, the solution came to 0.22 W/(m K) along a, 0.47 along b and 0.31 along c. The lowest isn't settled, since much of it is tunnelling between modes, which this method overestimates across weakly bound layers or chains.", "The heat capacity is 1.50 MJ/(m³ K). In displacements as large as classical thermal motion's, the cubic forces are 36% of the harmonic ones. The strongest bonds set that figure, which says little of a loosely held atom. Over all the modes, most of which carry little heat, the phonons' widths are on average 25.2% of their frequencies, and would be 15.0% without four-phonon scattering. Four-phonon collisions make 43% of the scattering of those that carry the heat.", "Half of the heat is carried by phonons below 23 cm⁻¹, and nine tenths below 69, in a spectrum that reaches 197 and whose widest gap runs from 78 to 106. Half is carried by free paths of over 1.2 nm, in modes that hold 4.0% of the heat capacity. Half is carried by phonons that are faster than 0.94 km/s, and half by those that live longer than 1.2 ps. These medians follow whichever modes still carry the heat, so more scattering can raise them.", "By frequency, in steps of 20 cm⁻¹ from zero, the shares of the heat are 45, 21, 19, 6, 0, 0, 3 and 4%, with 3% above 160. By branch, counted from the lowest at each wavevector, the first 6 carry 16, 21, 13, 3, 4 and 5%, and the other 18 together 37%.", "These are the 8 modes with the largest shares of the heat on this mesh of 1,155 wavevectors, each with its number of equivalent wavevectors, its frequency, speed and lifetime, and their joint share: branch 3 at q = (0, 1/15, 0), ×2, 15 cm⁻¹, 2.6 km/s, 10.0 ps, 3.1%; branch 3 at q = (1/7, 1/15, 0), ×4, 16 cm⁻¹, 2.4 km/s, 5.7 ps, 2.6%; branch 2 at q = (1/7, 1/15, 0), ×4, 10 cm⁻¹, 1.3 km/s, 14 ps, 1.8%; branch 2 at q = (0, 1/15, 0), ×2, 6 cm⁻¹, 1.3 km/s, 24 ps, 1.7%; branch 2 at q = (1/7, 1/15, 1/11), ×8, 12 cm⁻¹, 1.1 km/s, 7.6 ps, 1.4%; branch 3 at q = (1/7, 0, 0), ×2, 10 cm⁻¹, 1.7 km/s, 8.3 ps, 1.2%; branch 2 at q = (1/7, 0, 1/11), ×4, 6 cm⁻¹, 0.83 km/s, 21 ps, 1.1%; branch 3 at q = (0, 0, 1/11), ×2, 10 cm⁻¹, 2.0 km/s, 6.8 ps, 1.1%. The modes nearest Γ also stand for the longer waves that the mesh misses, so their shares, and those of the lowest frequencies, depend on the mesh. The four-phonon rates are sampled at random, so the lifetime and share of a mode that is scattered mostly that way can be far off.", "It would be 53% higher without four-phonon scattering, the same with one isotope of each element, and 2% lower by relaxation times, which treat every collision as resisting the flow. Tunnelling between modes gives 57% of it, or 0.19 W/(m K), which is left out of the shares of the heat above. Our own correction for the longest sound waves, which phono3py's mesh samples poorly, gives 4% of the conductivity. In grains of 100 nm, whose walls scatter every phonon, it is 0.33 W/(m K), or 100% as much. That includes 0.19 W/(m K) of tunnelling, which was calculated again with the walls' scattering added to the modes' widths. Of the heat in those grains, tunnelling aside, half is carried below 24 cm⁻¹ and nine tenths below 72, and the lowest three branches carry 48%. Tunnelling isn't calculated again for the mean values without four-phonon scattering and with one isotope of each element, but is held at 0.19 W/(m K).", "By the fitted force constants, the lowest optical mode at Γ is 15 cm⁻¹, moving the atoms mostly along b, with 75% of its kinetic energy on Hg and 25% on Se; and the lowest mode of the waves that double the cell, at q = (0, 0, 1/2), is 7 cm⁻¹, moving the atoms mostly along b, with 78% of its kinetic energy on Hg and 22% on Se. Under 40 cm⁻¹ the fit can be off by tens of cm⁻¹, and can hide a weak instability. A mode can be low because its atoms are heavy, so these shares needn't show which atom is held most loosely.", "At 600 K its phonons are strongly damped. Heat then also shifts their frequencies, which is left out, and can change the value by a third or more.", "Its harmonic spectrum, by frozen waves, leaves it unsettled whether any mode is imaginary.", "The remaining notes are on the crystal's structure and ground state.", "The crystal lies 46 meV per atom above another structure of this formula, one from the Materials Project in space group P3_221.", "Another structure of this formula, a measured one (COD 9000047) in space group F-43m, lies 21 meV per atom below the crystal.", "In r²SCAN+rVV10, a gap as narrow as this crystal's is often half the real one, or less."]}, "run_times": {"this_property": ["Drawing of randomly displaced supercells: 1 s on 4 vCPUs (AMD EPYC).", "r²SCAN+rVV10 single point, 144 runs: from 11 s (24 atoms, 24 k-points) to 1.8 min (40 atoms, 3×3×3 k-mesh) on 16 vCPUs, summing to 86 min.", "r²SCAN DFPT permittivity and Born charges with their ground state (8 atoms, 200 k-points, further k-points of its own for the field's response): 53 s on 16 vCPUs (Intel Xeon).", "phono3py and FourPhonon, phonon Boltzmann transport with three-phonon scattering and randomly sampled four-phonon processes, after a fit of force constants to given forces (8 atoms, 1,155 three-phonon q-points): 2.3 min on 16 vCPUs (AMD EPYC).", "Together these used 24 vCPU-hours."]}}